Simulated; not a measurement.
{"formula": "Ba2Ni2Ge", "space_group": "R-3m", "property": "magnetic moments under pressure", "method": {"name": "r²SCAN+rVV10, from cells of slightly less and more volume with the shape and atoms relaxed, at 0 K", "program": "dft", "known_error": "In our tests of r²SCAN on three strongly magnetic metals, the net moment's fall with pressure was within 12% of the measured one in two of them, but three times too small in YFe₂, and in 29 crystals whose d ln m/d ln V was 1 or more, another meta-GGA found no magnetic order in half, and typically differed by a factor of two in the rest."}, "notes": ["Its molecules, chains or layers are only weakly bound to one another, so the modulus, and any slope per GPa, is rough.", "The remaining notes are on the crystal's structure and ground state.", "r²SCAN+rVV10 can give a metal moments that are too large, or that the real one lacks, and can choose the wrong order."], "caution": "The crystal's structure or ground state is in some doubt; see the notes after the results.", "values": {"log_moment_slope_with_log_volume": -0.92, "hydrostatic_bulk_modulus_GPa": 25.5}, "structure": {"cell": {"a": 4.138, "c": 27.609}, "sites": [["Ba", "6c", 0, 0, 0.4277], ["Ni", "6c", 0, 0, 0.3185], ["Ge", "3a", 0, 0, 0]], "relaxed_in": "r²SCAN+rVV10", "starting_structure": "a calculated one from the Alexandria database"}, "ground_state": {"method": "r²SCAN+rVV10", "program": "dft", "energy_above_hull_meV_per_atom": 95, "magnetic_order": "ferromagnetic", "kind_of_order_is_decided_in_this_method": false}, "notes_on_the_results": {"notes": ["With 2% less and more volume (steps of 0.02 in ln V), and the shape and atoms relaxed, in the same magnetic order, the pressure changes by +0.53 and −0.49 GPa, which is a bulk modulus of 25.5 GPa. Each 1% of volume changes a by 0.18% and c by 0.64%.", "The integral of the spin density's size, which is 0.22 μB per atom, changes by +2.11% when squeezed and by −1.59% when stretched, so d ln m/d ln V is −0.92. The net moment changes by +0.024 and −0.020 μB per formula unit.", "The remaining notes are on the crystal's structure and ground state.", "The magnetic order is undecided, since a rougher run with opposed spins, which are slight within the atomic spheres, ended near or below parallel spins and wasn't followed up."]}, "run_times": {"this_property": ["r²SCAN+rVV10 relaxation in a fixed cell, 5 runs (5 atoms, 722 k-points, spin-polarised): from 13 s (4 steps) to 31 s (3 steps) on 16 vCPUs, summing to 92 s."]}}